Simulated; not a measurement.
{"formula": "Er", "space_group": "P6_3/mmc", "property": "the elastic constants, and the bulk, shear and Young's moduli, in a hybrid", "method": {"name": "small strains in a hybrid, starting from the crystal as relaxed in r²SCAN0", "program": "dft", "run_in": "r²SCAN0", "by_quantity": ["elastic constant C₁₁, elastic constant C₁₂, elastic constant C₁₃, elastic constant C₃₃, elastic constant C₄₄, elastic constant C₆₆, isotropic Poisson's ratio, isotropic shear modulus, isotropic Young's modulus: r²SCAN0; perhaps far from converged in the k-mesh"], "in_general": "The crystal is strained slightly along each independent direction, in the hybrid that relaxed it and its own magnetic order. Each cell's atoms are relaxed on a coarse k-mesh, and r²SCAN's change of stress on a fine one corrects for that, except in a magnetic or correlated insulator, or where a strain nearly closes r²SCAN's gap. The moduli are Hill's means at 0 K. The DFT code relaxes the crystal and each strained cell's atoms, and gives the stresses. Our own scripts combine them and fit the constants.", "caveats": ["A hybrid's shear constants of a metal may be far from converged on this k-mesh, and any instability may be the mesh's. In one test in PBE0, C₁₁ − C₁₂ ran from −29 to +86 GPa over five meshes.", "Those differ slightly, which adds to the error of any difference between the runs, and can by itself fail a check.", "Our PAW files hold the 4f electrons of Er in the core, as those of a trivalent ion, so its 4f moments and levels are left out unless a method treats that shell by name."]}, "caution": "Some of these results are doubtful; see the notes after them.", "values": {"bulk_modulus_in_GPa": 48, "shear_modulus_in_GPa": 39, "Young's_modulus_in_GPa": 92}, "structure": {"cell": {"a": 3.568, "c": 5.76}, "sites": [["Er", "2c", "1/3", "2/3", 0.25]], "relaxed_in": "r²SCAN0", "starting_structure": "a measured one from the Crystallography Open Database"}, "notes_on_the_results": {"notes": ["The DFT code strained the relaxed crystal in r²SCAN0. Its largest moment is 0.42 μB. Its stresses are corrected for a coarse k-mesh by runs of r²SCAN. r²SCAN has next to no gap there, so that correction is rough. With unscreened exchange a metal's shear constants may be further off. In our tests of HSE06 on six metals, a third fewer k-points along each axis of the coarse mesh moved the bulk modulus by up to 1% and the shear modulus by up to 17%. None of the six had moments, and a magnet's moduli may move more. HSE06 is poor for d metals. In a magnetic alloy or element, r²SCAN0 has several states of the d orbitals, and one of lower symmetry may lie below this one. In our tests in HSE06 one did in four of eight such metals, by 0.04 to 0.21 eV per atom.", "Elastic constants in GPa (atoms relaxed under strains of about 2%, x along a and y in the plane of a and b): C₁₁ = 102, C₁₂ = 31.7, C₁₃ = 11.7, C₃₃ = 115, C₄₄ = 37.4.", "A polycrystal, by Hill's mean: bulk modulus 47.6 GPa, shear modulus 39.0 GPa, Young's modulus 92.0 GPa, Poisson's ratio 0.18.", "Held at the hybrid's lattice and not its own, and with its atoms relaxed, r²SCAN gives a bulk modulus of 41.6 GPa and a shear modulus of 30.9 GPa."], "on_the_method": {"caveats": ["The DFT code strained the relaxed crystal in r²SCAN0. Its largest moment is 0.42 μB. Its stresses are corrected for a coarse k-mesh by runs of r²SCAN.", "r²SCAN has next to no gap there, so that correction is rough. With unscreened exchange a metal's shear constants may be further off. In our tests of HSE06 on six metals, a third fewer k-points along each axis of the coarse mesh moved the bulk modulus by up to 1% and the shear modulus by up to 17%.", "None of the six had moments, and a magnet's moduli may move more. HSE06 is poor for d metals. In a magnetic alloy or element, r²SCAN0 has several states of the d orbitals, and one of lower symmetry may lie below this one. In our tests in HSE06 one did in four of eight such metals, by 0.04 to 0.21 eV per atom."]}}, "run_times": {"this_calculation": ["r²SCAN relaxation in a fixed cell for the elastic constants, 5 runs (2 atoms, 7,406 k-points, spin-polarised): from 10 s (1 step) to 2.0 min (3 steps) on 16 vCPUs, summing to 4.1 min.", "r²SCAN0 relaxation in a fixed cell for the elastic constants, 5 runs (2 atoms, 847 k-points, spin-polarised, 1 step): 3.1 to 7.7 min each on 16 vCPUs, summing to 25 min.", "r²SCAN single point for the elastic constants, 11 runs (2 atoms, spin-polarised): from 6 s (847 k-points) to 27 s (1,176 k-points) on 4 vCPUs, summing to 2.4 min.", "r²SCAN single point for the elastic constants, 3 runs (2 atoms, 7,406 k-points, spin-polarised): 33 to 40 s each on 4 vCPUs, summing to 1.9 min.", "r²SCAN single point for the elastic constants, 2 runs (2 atoms, 7,406 k-points, spin-polarised): 39 to 72 s each on 16 vCPUs (AMD EPYC).", "r²SCAN0 single point for the elastic constants, 3 runs (2 atoms, 1,176 k-points, spin-polarised): 3.5 to 8.0 min each on 16 vCPUs, summing to 15 min.", "r²SCAN0 single point for the elastic constants, unfinished (2 atoms, 1,176 k-points, spin-polarised): 5.0 h on 16 vCPUs (Intel Xeon).", "Together these used 93 vCPU-hours."]}}